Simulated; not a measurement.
{"series": "HfO2 with 2n Dy on cation sites and n anion vacancies, in a cell of 32 formula units, stress-free", "what_changes": "the number n", "about": "These values are gathered from the members' own records, and the series may have further members that aren't given here. A pair of members is compared in the methods that have both. The methods disagree on it if two put it in opposite orders, each by more than any stated margin, and it's otherwise too close to tell if one is within that margin. Signs are counted likewise. A percentage is null where the mean size is within the margin. Agreement between methods doesn't show that they're right.", "quantities": [{"quantity": "the monoclinic (P2₁/c) phase's energy over the polar phase's, in meV per formula unit", "methods_and_checks": ["DFT, from structures that the learned potential PET-MAD proposed. Each semilocal functional has its own relaxations, and any other method is a single point on those of r²SCAN+rVV10. The nearest checks against measurements follow, for r²SCAN+rVV10. The tetragonal phase's energy over the monoclinic's at 0 K, against the heats of that change in hot HfO2 and ZrO2: 28% too high on 2 values (mark 30%); the change is 98% off. This missed our marks. Whether the dopants with which one lab found a high remanent polarisation (Y, La, Sr, Ba, Nd, Sm and Er) favour polar over monoclinic HfO2, at 6.25%, more than those with a low one (Al, Ga, In, Mg, Co and Ni): 42 of 42 pairs go the right way. This met our marks. The order within either group wasn't tested. Which way HfO2's phases move with more Y, Sr, Ba, Mg or Ce, against experiment: 5 of 6 go the right way. This met our marks. The wrong one is Mg's."], "members": [{"member": "n = 0 (Hf32O64)", "r²SCAN+rVV10": -44.2, "r²SCAN": -61.7, "PBEsol": -60.8, "LDA": -49.6, "HSE06": -69.3, "RPA@r²SCAN": -45.1}, {"member": "n = 1 (Hf30Dy2O63)", "r²SCAN+rVV10": -32.8, "r²SCAN": -51.3, "PBEsol": -50.0, "LDA": -37.5, "HSE06": -61.5}, {"member": "n = 2 (Hf28Dy4O62)", "r²SCAN": -34.1, "PBEsol": -32.6, "LDA": -20.4, "HSE06": -42.0}, {"member": "n = 3 (Hf26Dy6O61)", "note": "The polar phase isn't kept in LDA. Its own record lists a doubt. The cell that is listed as the polar phase is strongly distorted, and lies 40% of the way to the tetragonal phase.", "r²SCAN": -17.1, "PBEsol": -14.9, "HSE06": -24.6}]}, {"quantity": "the tetragonal (P4₂/nmc) phase's energy over the polar phase's, in meV per formula unit", "methods_and_checks": ["DFT, from structures that the learned potential PET-MAD proposed. Each semilocal functional has its own relaxations, and any other method is a single point on those of r²SCAN+rVV10. The nearest checks against measurements follow, for r²SCAN+rVV10. The tetragonal phase's energy over the monoclinic's at 0 K, against the heats of that change in hot HfO2 and ZrO2: 28% too high on 2 values (mark 30%); the change is 98% off. This missed our marks. Whether the dopants with which one lab found a high remanent polarisation (Y, La, Sr, Ba, Nd, Sm and Er) favour polar over monoclinic HfO2, at 6.25%, more than those with a low one (Al, Ga, In, Mg, Co and Ni): 42 of 42 pairs go the right way. This met our marks. The order within either group wasn't tested. Which way HfO2's phases move with more Y, Sr, Ba, Mg or Ce, against experiment: 5 of 6 go the right way. This met our marks. The wrong one is Mg's."], "members": [{"member": "n = 0 (Hf32O64)", "r²SCAN+rVV10": 81.3, "r²SCAN": 82.7, "PBEsol": 75.3, "LDA": 68.3, "HSE06": 77.2, "RPA@r²SCAN": 74.4}, {"member": "n = 1 (Hf30Dy2O63)", "note": "Its own record lists a doubt. Of the Hf and Zr that could have eight bonds in the tetragonal cell, fewer keep them in r²SCAN (38%) than in r²SCAN+rVV10 (99%). So that cell has distorted there, and part of the difference between the functionals is one of structure.", "r²SCAN+rVV10": 40.4, "PBEsol": 37.1, "LDA": 25.5, "HSE06": 38.5}, {"member": "n = 2 (Hf28Dy4O62)", "note": "Its own record lists a doubt. The cell that is listed as tetragonal is so only on average. It has distorted with the cell's own period, and only 67% of the Hf and Zr that could have eight bonds keep them. An undistorted tetragonal phase would lie higher.", "r²SCAN": -5.1, "PBEsol": -9.9, "LDA": -22.0, "HSE06": -9.3}, {"member": "n = 3 (Hf26Dy6O61)", "note": "The polar phase isn't kept in LDA. In r²SCAN+rVV10 the tetragonal cell is nearer to the cubic phase than to the tetragonal one. Its own record lists a doubt. The cell that is listed as the polar phase is strongly distorted, and lies 40% of the way to the tetragonal phase. The cell that is listed as tetragonal is so only on average. It has distorted with the cell's own period, and only 43% of the Hf and Zr that could have eight bonds keep them. An undistorted tetragonal phase would lie higher.", "r²SCAN": -49.9, "PBEsol": -49.7, "HSE06": -51.3}]}, {"quantity": "the polar phase's gap, in eV", "methods_and_checks": ["DFT, from structures that the learned potential PET-MAD proposed. Each semilocal functional has its own relaxations, and any other method is a single point on those of r²SCAN+rVV10. The gap counts a defect's level. The nearest checks against measurements follow. The HSE06 gap, against a film of Hf0.5Zr0.5O2: 6% too high on 1 value (mark 10%). This met our marks."], "members": [{"member": "n = 0 (Hf32O64)", "r²SCAN+rVV10": 4.98, "r²SCAN": 4.98, "PBEsol": 4.38, "LDA": 4.37, "HSE06": 6.14, "G₀W₀@r²SCAN": 6.47}, {"member": "n = 1 (Hf30Dy2O63)", "r²SCAN+rVV10": 3.8, "r²SCAN": 3.89, "PBEsol": 3.4, "LDA": 3.36, "HSE06": 4.92}, {"member": "n = 2 (Hf28Dy4O62)", "r²SCAN+rVV10": 4.26, "r²SCAN": 4.31, "PBEsol": 3.82, "LDA": 3.81, "HSE06": 5.4}, {"member": "n = 3 (Hf26Dy6O61)", "note": "The polar phase isn't kept in LDA. Its own record lists a doubt. The cell that is listed as the polar phase is strongly distorted, and lies 40% of the way to the tetragonal phase.", "r²SCAN+rVV10": 4.37, "r²SCAN": 4.42, "PBEsol": 3.91, "HSE06": 5.52}], "agreement": {"margin": 0.03, "all methods": {"on_each_member's_sign": {"agree": 4, "disagree": 0}, "on_each_pair's_order": {"agree": 6, "disagree": 0}}, "r²SCAN against r²SCAN+rVV10": {"on_each_member's_sign": {"agree": 4, "disagree": 0}, "on_each_pair's_order": {"agree": 6, "disagree": 0}, "mean_difference": 0.0475, "mean_absolute_difference_as_percent_of_the_mean_size": 1.1, "mean_absolute_difference_in_changes_between_members_as_percent_of_their_mean_size": 7.4}, "PBEsol against r²SCAN+rVV10": {"on_each_member's_sign": {"agree": 4, "disagree": 0}, "on_each_pair's_order": {"agree": 6, "disagree": 0}, "mean_difference": -0.475, "mean_absolute_difference_as_percent_of_the_mean_size": 10.9, "mean_absolute_difference_in_changes_between_members_as_percent_of_their_mean_size": 17.0}, "HSE06 against r²SCAN+rVV10": {"on_each_member's_sign": {"agree": 4, "disagree": 0}, "on_each_pair's_order": {"agree": 6, "disagree": 0}, "mean_difference": 1.14, "mean_absolute_difference_as_percent_of_the_mean_size": 26.2, "mean_absolute_difference_in_changes_between_members_as_percent_of_their_mean_size": 3.6}, "LDA against r²SCAN+rVV10": {"on_each_member's_sign": {"agree": 3, "disagree": 0}, "on_each_pair's_order": {"agree": 3, "disagree": 0}, "mean_difference": -0.5, "mean_absolute_difference_as_percent_of_the_mean_size": 11.5, "mean_absolute_difference_in_changes_between_members_as_percent_of_their_mean_size": 14.4}}}, {"quantity": "the barrier to uniform reversal by the tetragonal structure, in meV per formula unit", "methods_and_checks": ["DFT, from structures that the learned potential PET-MAD proposed. Each semilocal functional has its own relaxations, and any other method is a single point on those of r²SCAN+rVV10. A barrier is its top over the starting state, so it leaves out the larger climb from any lower structure on the way. Barriers have no measured values. The nearest checks against measurements follow, for r²SCAN+rVV10. The steepest slope of a uniform reversal's energy against its polarisation, on the route where it's least, against the coercive fields along c of (111) HfO2 films with Ce, Y or Zr: 7.7 times as large on 5 values (mark 50%). This missed our marks. Films switch by nuclei and moving walls."], "members": [{"member": "n = 0 (Hf32O64)", "r²SCAN+rVV10": 85.6, "r²SCAN": 84.6, "PBEsol": 79.8, "LDA": 78.9, "HSE06": 80.2, "RPA@r²SCAN": 83.9}, {"member": "n = 1 (Hf30Dy2O63)", "r²SCAN+rVV10": 67.8, "r²SCAN": 66.9, "PBEsol": 63.0, "LDA": 60.8, "HSE06": 62.3}, {"member": "n = 2 (Hf28Dy4O62)", "note": "Its own record lists a doubt. In LDA, the reversed state of the route by the tetragonal structure relaxed to a structure nearer to the tetragonal phase.", "r²SCAN+rVV10": 41.3, "r²SCAN": 43.5, "PBEsol": 38.0, "HSE06": 39.0}, {"member": "n = 3 (Hf26Dy6O61)", "note": "No value, as the reversed state relaxed to a structure nearer to the tetragonal phase."}], "agreement": {"margin": 2.0, "all methods": {"on_each_member's_sign": {"agree": 3, "disagree": 0}, "on_each_pair's_order": {"agree": 3, "disagree": 0}}, "r²SCAN against r²SCAN+rVV10": {"on_each_member's_sign": {"agree": 3, "disagree": 0}, "on_each_pair's_order": {"agree": 3, "disagree": 0}, "mean_difference": 0.1, "mean_absolute_difference_as_percent_of_the_mean_size": 2.1, "mean_absolute_difference_in_changes_between_members_as_percent_of_their_mean_size": 7.2}, "PBEsol against r²SCAN+rVV10": {"on_each_member's_sign": {"agree": 3, "disagree": 0}, "on_each_pair's_order": {"agree": 3, "disagree": 0}, "mean_difference": -4.63, "mean_absolute_difference_as_percent_of_the_mean_size": 7.1, "mean_absolute_difference_in_changes_between_members_as_percent_of_their_mean_size": 5.6}, "HSE06 against r²SCAN+rVV10": {"on_each_member's_sign": {"agree": 3, "disagree": 0}, "on_each_pair's_order": {"agree": 3, "disagree": 0}, "mean_difference": -4.4, "mean_absolute_difference_as_percent_of_the_mean_size": 6.8, "mean_absolute_difference_in_changes_between_members_as_percent_of_their_mean_size": 7.2}, "LDA against r²SCAN+rVV10": {"on_each_member's_sign": {"agree": 2, "disagree": 0}, "on_each_pair's_order": {"agree": 1, "disagree": 0}, "mean_difference": -6.85, "mean_absolute_difference_as_percent_of_the_mean_size": 8.9, "mean_absolute_difference_in_changes_between_members_as_percent_of_their_mean_size": 1.7}}}, {"quantity": "the barrier to uniform reversal across the cation planes, in meV per formula unit", "methods_and_checks": ["DFT, from structures that the learned potential PET-MAD proposed. Each semilocal functional has its own relaxations, and any other method is a single point on those of r²SCAN+rVV10. A barrier is its top over the starting state, so it leaves out the larger climb from any lower structure on the way. Barriers have no measured values. The nearest checks against measurements follow, for r²SCAN+rVV10. The steepest slope of a uniform reversal's energy against its polarisation, on the route where it's least, against the coercive fields along c of (111) HfO2 films with Ce, Y or Zr: 7.7 times as large on 5 values (mark 50%). This missed our marks. Films switch by nuclei and moving walls."], "members": [{"member": "n = 0 (Hf32O64)", "r²SCAN+rVV10": 167.7, "r²SCAN": 182.0, "PBEsol": 170.5, "LDA": 166.2, "HSE06": 200.1, "RPA@r²SCAN": 180.2}, {"member": "n = 1 (Hf30Dy2O63)", "r²SCAN+rVV10": 162.5, "r²SCAN": 174.3, "PBEsol": 163.1, "LDA": 160.7, "HSE06": 190.7}, {"member": "n = 2 (Hf28Dy4O62)", "r²SCAN+rVV10": 180.6, "r²SCAN": 189.2, "PBEsol": 175.9, "LDA": 176.4, "HSE06": 203.4}, {"member": "n = 3 (Hf26Dy6O61)", "note": "No value, as the reversed state relaxed to a structure nearer to the tetragonal phase."}], "agreement": {"margin": 2.0, "all methods": {"on_each_member's_sign": {"agree": 3, "disagree": 0}, "on_each_pair's_order": {"agree": 3, "disagree": 0}}, "r²SCAN against r²SCAN+rVV10": {"on_each_member's_sign": {"agree": 3, "disagree": 0}, "on_each_pair's_order": {"agree": 3, "disagree": 0}, "mean_difference": 11.6, "mean_absolute_difference_as_percent_of_the_mean_size": 6.8, "mean_absolute_difference_in_changes_between_members_as_percent_of_their_mean_size": 31.5}, "PBEsol against r²SCAN+rVV10": {"on_each_member's_sign": {"agree": 3, "disagree": 0}, "on_each_pair's_order": {"agree": 3, "disagree": 0}, "mean_difference": -0.433, "mean_absolute_difference_as_percent_of_the_mean_size": 1.6, "mean_absolute_difference_in_changes_between_members_as_percent_of_their_mean_size": 41.4}, "LDA against r²SCAN+rVV10": {"on_each_member's_sign": {"agree": 3, "disagree": 0}, "on_each_pair's_order": {"agree": 3, "disagree": 0}, "mean_difference": -2.5, "mean_absolute_difference_as_percent_of_the_mean_size": 1.5, "mean_absolute_difference_in_changes_between_members_as_percent_of_their_mean_size": 14.9}, "HSE06 against r²SCAN+rVV10": {"on_each_member's_sign": {"agree": 3, "disagree": 0}, "on_each_pair's_order": {"agree": 3, "disagree": 0}, "mean_difference": 27.8, "mean_absolute_difference_as_percent_of_the_mean_size": 16.3, "mean_absolute_difference_in_changes_between_members_as_percent_of_their_mean_size": 53.0}}}, {"quantity": "the barrier on the lowest free path found, in meV per formula unit", "methods_and_checks": ["DFT, from structures that the learned potential PET-MAD proposed. Each semilocal functional has its own relaxations, and any other method is a single point on those of r²SCAN+rVV10. A barrier is its top over the starting state, so it leaves out the larger climb from any lower structure on the way. On a free path the rows of atoms needn't reverse in step, so its barrier depends on the cell's size. The main method is r²SCAN+rVV10. The other methods have only the saddle that is highest in the main one. Barriers have no measured values. The nearest checks against measurements follow, for r²SCAN+rVV10. The steepest slope of a uniform reversal's energy against its polarisation, on the route where it's least, against the coercive fields along c of (111) HfO2 films with Ce, Y or Zr: 7.7 times as large on 5 values (mark 50%). This missed our marks. Films switch by nuclei and moving walls."], "members": [{"member": "n = 0 (Hf32O64)", "r²SCAN+rVV10": 60.9, "r²SCAN": 65.4, "PBEsol": 60.0, "LDA": 59.7}, {"member": "n = 1 (Hf30Dy2O63)", "r²SCAN+rVV10": 50.4, "r²SCAN": 55.4, "PBEsol": 50.1, "LDA": 49.1, "HSE06": 61.0}, {"member": "n = 2 (Hf28Dy4O62)", "note": "Its own record lists a doubt. In LDA no saddle was found near the free path's top, so it has no value there.", "r²SCAN+rVV10": 37.7, "r²SCAN": 38.0, "PBEsol": 34.7, "HSE06": 35.1}, {"member": "n = 3 (Hf26Dy6O61)", "note": "No value, for a reason that its own record gives."}]}, {"quantity": "the polarisation that reverses by the tetragonal structure, in μC/cm²", "methods_and_checks": ["DFT, from structures that the learned potential PET-MAD proposed. Each semilocal functional has its own relaxations, and any other method is a single point on those of r²SCAN+rVV10. The nearest checks against measurements follow, for r²SCAN+rVV10. The polarisation by the tetragonal route, against spontaneous ones inferred from Y-doped HfO2 films: 12% off on 3 values (mark 20%). This met our marks. That polarisation, against √3 times the remanent one of (111) HfO2 films with Ce, Y or Zr: 2.1 times as large on 5 values (mark 20%); the changes are 46% off; 2 of 2 go the right way. This missed our marks. A remanent value counts only the part of a film that is polar and switches."], "members": [{"member": "n = 0 (Hf32O64)", "r²SCAN+rVV10": 53.9, "r²SCAN": 52.2, "PBEsol": 54.4, "LDA": 56.9}, {"member": "n = 1 (Hf30Dy2O63)", "r²SCAN+rVV10": 49.1, "r²SCAN": 47.5, "PBEsol": 49.6, "LDA": 51.8}, {"member": "n = 2 (Hf28Dy4O62)", "note": "Its own record lists a doubt. In LDA, the reversed state of the route by the tetragonal structure relaxed to a structure nearer to the tetragonal phase.", "r²SCAN+rVV10": 37.5, "r²SCAN": 36.6, "PBEsol": 37.9}, {"member": "n = 3 (Hf26Dy6O61)", "note": "No value, as the reversed state relaxed to a structure nearer to the tetragonal phase."}], "agreement": {"margin": 0.3, "all methods": {"on_each_member's_sign": {"agree": 3, "disagree": 0}, "on_each_pair's_order": {"agree": 3, "disagree": 0}}, "r²SCAN against r²SCAN+rVV10": {"on_each_member's_sign": {"agree": 3, "disagree": 0}, "on_each_pair's_order": {"agree": 3, "disagree": 0}, "mean_difference": -1.4, "mean_absolute_difference_as_percent_of_the_mean_size": 3.0, "mean_absolute_difference_in_changes_between_members_as_percent_of_their_mean_size": 4.9}, "PBEsol against r²SCAN+rVV10": {"on_each_member's_sign": {"agree": 3, "disagree": 0}, "on_each_pair's_order": {"agree": 3, "disagree": 0}, "mean_difference": 0.467, "mean_absolute_difference_as_percent_of_the_mean_size": 1.0, "mean_absolute_difference_in_changes_between_members_as_percent_of_their_mean_size": 0.6}, "LDA against r²SCAN+rVV10": {"on_each_member's_sign": {"agree": 2, "disagree": 0}, "on_each_pair's_order": {"agree": 1, "disagree": 0}, "mean_difference": 2.85, "mean_absolute_difference_as_percent_of_the_mean_size": 5.5, "mean_absolute_difference_in_changes_between_members_as_percent_of_their_mean_size": 6.3}}}, {"quantity": "the polarisation that reverses across the cation planes, in μC/cm²", "methods_and_checks": ["DFT, from structures that the learned potential PET-MAD proposed. Each semilocal functional has its own relaxations, and any other method is a single point on those of r²SCAN+rVV10. The nearest checks against measurements follow, for r²SCAN+rVV10. The polarisation by the tetragonal route, against spontaneous ones inferred from Y-doped HfO2 films: 12% off on 3 values (mark 20%). This met our marks. That polarisation, against √3 times the remanent one of (111) HfO2 films with Ce, Y or Zr: 2.1 times as large on 5 values (mark 20%); the changes are 46% off; 2 of 2 go the right way. This missed our marks. A remanent value counts only the part of a film that is polar and switches."], "members": [{"member": "n = 0 (Hf32O64)", "r²SCAN+rVV10": 68.2, "r²SCAN": 69.3, "PBEsol": 67.7, "LDA": 67.4}, {"member": "n = 1 (Hf30Dy2O63)", "r²SCAN+rVV10": 67.1, "r²SCAN": 68.3, "PBEsol": 67.0, "LDA": 66.8}, {"member": "n = 2 (Hf28Dy4O62)", "r²SCAN+rVV10": 69.7, "r²SCAN": 70.1, "PBEsol": 69.5, "LDA": 70.5}, {"member": "n = 3 (Hf26Dy6O61)", "note": "No value, as the reversed state relaxed to a structure nearer to the tetragonal phase."}], "agreement": {"margin": 0.3, "all methods": {"on_each_member's_sign": {"agree": 3, "disagree": 0}, "on_each_pair's_order": {"agree": 3, "disagree": 0}}, "r²SCAN against r²SCAN+rVV10": {"on_each_member's_sign": {"agree": 3, "disagree": 0}, "on_each_pair's_order": {"agree": 3, "disagree": 0}, "mean_difference": 0.9, "mean_absolute_difference_as_percent_of_the_mean_size": 1.3, "mean_absolute_difference_in_changes_between_members_as_percent_of_their_mean_size": 30.8}, "PBEsol against r²SCAN+rVV10": {"on_each_member's_sign": {"agree": 3, "disagree": 0}, "on_each_pair's_order": {"agree": 3, "disagree": 0}, "mean_difference": -0.267, "mean_absolute_difference_as_percent_of_the_mean_size": 0.4, "mean_absolute_difference_in_changes_between_members_as_percent_of_their_mean_size": 15.4}, "LDA against r²SCAN+rVV10": {"on_each_member's_sign": {"agree": 3, "disagree": 0}, "on_each_pair's_order": {"agree": 3, "disagree": 0}, "mean_difference": -0.1, "mean_absolute_difference_as_percent_of_the_mean_size": 0.9, "mean_absolute_difference_in_changes_between_members_as_percent_of_their_mean_size": 61.5}}}]}